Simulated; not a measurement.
{"formula": "Pt3Sb", "space_group": "I4/mmm", "property": "optical response and colour of a metal", "method": {"name": "r²SCAN", "program": "dft", "known_error": "In our tests on 21 metals, its reflectance near 633 nm missed the measured one by 4 percentage points in the median, but by 19 to 28 in copper, TiN and AuAl₂, and in an earlier test by 38 in VN."}, "notes": ["The spectrum is that of independent particles, without local fields or spin–orbit coupling. The free electrons' damping isn't calculated, but taken as 0.1 eV. The transitions between bands are smeared by 0.1 eV, and their lifetimes, which would smooth peaks and dips, are left out.", "A reflectance is a flat surface's at normal incidence, and the colour is that of its mirror reflection in daylight. They and ε are means over polarisations. The film is free-standing and has that mean ε, and the sunlight is AM1.5G. The sphere is far smaller than the wavelength, and a value for a range is a mean over photon energy.", "The lowest plasmon is taken as the first energy at which ε₁ rises through zero with an ε₂ under 2, or under 5 if that zero is sharp. The strongest peak of energy loss can lie far higher. Over 8 eV ε₁ often grazes zero, so the plasmon can be many eV wide, and another zero could have counted. Its energy hasn't been tested against measurement."], "caution": "The crystal's structure or ground state is in some doubt; see the notes after the results.", "structure": {"cell": {"a": 3.951, "c": 17.229}, "sites": [["Pt", "4c", 0, 0.5, 0], ["Pt", "4d", 0, 0.5, 0.25], ["Pt", "4e", 0, 0, 0.1135], ["Sb", "4e", 0, 0, 0.3641]], "relaxed_in": "r²SCAN", "starting_structure": "a calculated one from the Materials Project"}, "values": {"unscreened_plasma_energy_of_free_electrons_eV": 2.09, "least_unscreened_plasma_energy_over_polarisations_eV": 1.13, "polarisation_of_plasmon_and_onset": "across c", "lowest_plasmon_eV": 14.16, "interband_onset_eV": null, "reflectance_percent": {"450 nm": 63, "550 nm": 64, "633 nm": 62, "650 nm": 62}, "permittivity_at_633_nm": {"ε1": 16, "ε2": 45}, "interband_ε2": {"0.5 eV": 14, "0.75 eV": 18, "1 eV": 24, "1.25 eV": 31, "1.5 eV": 38, "2 eV": 45, "3 eV": 20, "5 eV": 8.5}, "colour_CIELAB": {"L*": 84, "a*": -3, "b*": 1, "C*": 3}, "sunlight_absorbed_by_an_opaque_piece_percent": 40, "daylight_through_a_10_nm_film_percent": 8, "width_of_hyperbolic_range_eV": 0.0, "absorption_of_a_small_sphere_in_water_um2_per_um3": {"400 to 700 nm": 8.4, "700 to 1350 nm": 1.9}, "mean_interband_ε2_from_800_to_2500_nm": 25}, "ground_state": {"method": "r²SCAN", "program": "dft", "energy_above_hull_meV_per_atom": 79, "magnetic_order": "none"}, "notes_on_the_results": {"notes": ["The free electrons' plasma energy is 2.09 eV (2.4 across c and 1.1 along c). The plasmon is given for light polarised across c, where the crystal conducts best. That polarisation's ε₁ first rises through zero at 0.35 eV, but with an ε₂ of 30 that is too damped to count as a plasmon. The lowest zero that is sharp, or has little loss, is the plasmon at 14.16 eV.", "Up to 8 eV, the mean ε₂ of the transitions between bands has a local peak of 45 at 2.0 eV. For light polarised across c, the ε₂ of the transitions between bands is already over 1 at 0.3 eV, the lowest energy that is looked at, so no onset is given. A clear window, in which it stays under 1 just above the plasmon, is looked for only where the plasmon lies under 5 eV.", "At 633 nm, depending on the polarisation, it reflects 64% across c and 59% along c, a contrast of 4 points by the unrounded values.", "The absorption of a small sphere of it in water has no strong, clear peak between 0.5 and 5 eV, but rises to 54 μm² per μm³ by 5 eV. The sphere's plasmon needs ε₁ near −3.5 and a small ε₂.", "From 5.47 eV to 5.95 eV, ε₁ is negative for one polarisation and positive for another, and that is the widest of several such stretches. But to count as hyperbolic it has to be larger in size than ε₂ in both, and no such range is 0.05 eV wide. Within that stretch it comes nearest at 5.76 eV, where ε is −1.1 + 7.9i across c and 1.1 + 8.7i along c.", "The remaining notes are on the crystal's structure and ground state.", "Learned potentials relaxed some other structures of this formula and put them higher, and DFT didn't calculate them, so one may still be lower.", "Spin–orbit coupling takes the ground state's density of states at the Fermi level from 0.13 to 0.18 per eV per atom."]}, "run_times": {"this_property": ["r²SCAN single point with independent-particle optics (8 atoms, 512 k-points, 71 empty bands): 36 min on 4 vCPUs (Intel Xeon)."]}}